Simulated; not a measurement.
{"property": "capture of carriers at a defect's level", "host": "wurtzite AlN", "formula": "AlN", "space_group": "P6_3mc", "defect": "Re on a site of Al", "symbol": "Re_Al", "level": "(+2/+1)", "series": ["Capture at the levels of Re_Al in wurtzite AlN", "Capture at the (+2/+1) level of Re_Al in wurtzite AlN, alone and with a neighbouring defect", "Capture at the (+2/+1) level of defects on a site of Al in wurtzite AlN", "Capture at the (+2/+1) level of Re on a cation's site, in several hosts"], "method": "Every value is calculated by DFT, and not measured, in our plane-wave PAW DFT code. Each is under its method's name: the screened hybrid HSE06; DD-r²SCAN, which is r²SCAN with a share of 1/ε∞ = 0.236 of unscreened exact exchange; the middle-range hybrid HISS; or plain r²SCAN, whose gap is too narrow. The cell has 160 sites, on r²SCAN's lattice, with one mean-value k-point and smooth cutoffs centred on 480 eV (HSE06 and HISS) and 510 eV (DD-r²SCAN and r²SCAN). Each charge's start came from a search of many sites, shapes and spins in r²SCAN and HSE06. HSE06 relaxed those starts. To find two states that a downhill path joins, one charge's structure is then given the other charge and relaxed. Each method relaxed both states at those spins, and followed each along the line through the minima, with closed shells kept unpolarised. Lower electronic states were searched for at both minima's structures, and not at the other points. The points take a looser SCF tolerance than the default, which moved a test's energy by under 0.2 meV. Where the carrier leaves its orbital on the defect, the difference of the two curves is extended as a straight line. Levels have Kumagai and Oba's correction (Phys. Rev. B 89, 195205), and count from that method's own band edges. The ions beyond the cell are added, as a second vibration that a point charge displaces, to the relaxation energies, Huang–Rhys factors, light, barriers and cross-sections. Cross-sections follow Alkauskas, Yan and Van de Walle (Phys. Rev. B 90, 075202), on each method's anharmonic curves. All take HSE06's electron–phonon coupling with the bands within 26 meV of the edge, uncorrected for the cell's charge, and a point charge's Sommerfeld factor at HSE06's harmonic mean mass. That analysis is by our own code. There is no spin–orbit coupling, dispersion term, vibrational entropy or narrowing of the gap by vibrations.", "lab_check": {"result": "This kind missed most of the marks that were set before it was compared with measurements. Only its levels passed. The figures are HSE06's, mostly for Si, Ge and GaN, and no gate oxide or silicon nitride was checked.", "levels": "Passed in HSE06 and DD-r²SCAN, and missed in the other two. 55 of 57 were found, and missed by 0.13 eV on average (10% of the gap), and by up to 0.67. DD-r²SCAN's missed by 0.13, HISS's by 0.18 and r²SCAN's by 0.28. Differences within a host missed by 0.14 eV, which is 90% of their mean size, though those over 0.2 eV had the right sign in 93% of pairs. The only three in oxides (Ga₂O₃ and ZnO) were all about 0.4 eV too shallow (34 to 71% of their depth). HSE06's gaps of GaN and AlN are 8% too narrow, and the other hybrids' 5 to 16% too wide. Oxides' gaps may be further off.", "relaxation_energies": "Missed. 20 were too large by 0.17 eV on average (53% of the measured mean), as an offset and not a factor, and the other hybrids' were larger still. In GaN about 0.07 eV of that comes from how the measured ones are defined. Changes within a host were good to 28%, and those over 0.1 eV had the right sign in 96% of pairs. Ten phonon energies were 37% too low, largely as they leave out the ions beyond the cell.", "light": "Missed. All 16 energies were too low, by 0.45 eV on average (17%; DD-r²SCAN's missed by 12% and HISS's by 11%) and by up to 1.3 in ZnO, though changes over 0.2 eV within a host all had the right sign. Ten widths in GaN were within 11% on average, but their order was unreliable.", "cross_sections": "Missed badly. 30 of 44 got a value. The 16 that release under three times their relaxation energy were off by a median factor of 10, and by up to 10⁵. The other 14 were off by a median factor of about 6,000, and by up to 10¹⁰ or more, nearly all too low, as were all 7 at attractive centres.", "barriers": "Missed. The cross-sections' own had a value for only 11, which missed by 0.02 eV on average, or as much as their size. Of the 16 classical barriers on the curves, 8 were under 0.1 eV, and the rest were 0.12 to 2.3 eV. So a high barrier or a small cross-section here doesn't show that the real capture is slow."}, "known_error": "A random sample, of 69 levels of 25 defects, was repeated in HSE06 in a cell about twice as large, at one k-point. In gaps over 2 eV the levels moved by 0.3% of the gap on average, the relaxation energies by 1.5% of their mean and the barriers by 5% of theirs. In narrower gaps those were 1.3%, 7% and 27%, the last mostly in a few cases. Cross-sections typically moved under twofold, but at worst by over 10⁵ (in Ge). By the later, fuller set of those repeats, about one in nine distances between the minima, and one in seven Huang–Rhys factors, moved by 10% or more. Searching 26 crossings in all coordinates changed their barriers by about 20% of their mean, and lowered 5 by over 0.1 eV. In a small cell, VASP's HSE06 repeated 172 sums of the two relaxation energies to 0.3% of their mean in the wider gaps, and to 0.5% in the narrower. In one more it ended in another electronic state, and was 55% higher. A barrier that rests on an extended curve is rough. Searching 47 defects again, with three times the random moves, found a state that was over 0.1 eV lower at 5 of their 154 stable charges (3%), all in oxides.", "definitions": "Q is the mass-weighted distance along the straight line from the higher charge's minimum (x = 0) to the lower's (x = 1). A charge's relaxation energy is its energy at the other's structure above its own minimum. Its phonon energy is from the cell's curvature along Q about that minimum, and its Huang–Rhys factor counts the phonons in its relaxation. A barrier on the curves is the least classical energy at which the two states meet, with the carrier at its band's edge. Tunnelling or a crossing off the line can make a real activation energy far lower, and a repulsive centre's field adds to it. Marcus's is (released − λ)²/4λ, for the mean relaxation energy λ, where the two are within twofold. A capture is inverted if it releases more than the final charge's relaxation energy. Light's energies are vertical ones, between the level and that band's edge. They're given where they lie in the gap and both charges keep the carrier on the defect, and don't show that it glows. A width is at half height, for a Gaussian. It takes one vibration along the line for all those in the cell, and so is narrower than they would give wherever soft and stiff ones both take part. A cross-section is for direct capture by many phonons alone, into one final structure, and is the coefficient over √(3kT/m), with the density-of-states mass. It leaves out capture through excited or hydrogen-like states, other vibrations, Auger capture and light, so a real one can be far larger. The carrier is taken to be in its band, though many oxides trap holes by themselves. A host's atom between the sites, with an empty site beside it, has sometimes just swung aside by about 1 Å, with its bonds whole. A small v is a vacancy.", "band_gap_eV": {"HSE06": 5.59, "DD-r²SCAN": 6.65, "HISS": 6.62, "r²SCAN": 4.91}, "level_above_valence_band_eV": {"HSE06": 2.33, "DD-r²SCAN": 2.87, "HISS": 2.7, "r²SCAN": 1.92}, "distance_between_the_minima_u½Å": {"HSE06": 2.28, "DD-r²SCAN": 2.31, "HISS": 2.19, "r²SCAN": 2.34}, "longest_move_of_an_atom_Å": {"HSE06": 0.15, "DD-r²SCAN": 0.15, "HISS": 0.14, "r²SCAN": 0.15}, "part_of_each_relaxation_energy_from_ions_beyond_the_cell_eV": 0.2, "states": [{"charge": 2, "net_spin_μB": 2, "structure_in_HSE06": "One Re lies on a 4-fold site of Al, with 4 N at 1.90 to 1.97 Å.", "relaxation_energy_eV": {"HSE06": 0.73, "DD-r²SCAN": 0.78, "HISS": 0.79, "r²SCAN": 0.72}, "phonon_energy_meV": {"HSE06": 29, "DD-r²SCAN": 30, "HISS": 33, "r²SCAN": 28}, "Huang_Rhys_factor": {"HSE06": 20.0, "DD-r²SCAN": 21.0, "HISS": 20.0, "r²SCAN": 20.0}}, {"charge": 1, "net_spin_μB": 1, "structure_in_HSE06": "One Re lies 0.30 Å from a 4-fold site of Al, with 5 N at 1.90 to 2.66 Å.", "relaxation_energy_eV": {"HSE06": 0.74, "DD-r²SCAN": 0.78, "HISS": 0.81, "r²SCAN": 0.72}, "phonon_energy_meV": {"HSE06": 30, "DD-r²SCAN": 31, "HISS": 33, "r²SCAN": 29}, "Huang_Rhys_factor": {"HSE06": 20.0, "DD-r²SCAN": 21.0, "HISS": 20.0, "r²SCAN": 20.0}}], "electron_capture": {"reaction": "Re_Al(+2) + e⁻ → Re_Al(+1)", "centre": "attractive", "energy_released_eV": {"HSE06": 3.26, "DD-r²SCAN": 3.78, "HISS": 3.91, "r²SCAN": 2.98}, "barrier_rests_on_an_extended_curve_in": "HSE06, DD-r²SCAN, HISS and r²SCAN", "barrier_on_the_curves_eV": {"DD-r²SCAN": "over 2.5", "HISS": "over 2.5"}, "Marcus's_barrier_eV": {"HSE06": 2.15, "DD-r²SCAN": "over 2.5", "HISS": "over 2.5", "r²SCAN": 1.79}, "emitted_light_eV": {"HSE06": 2.52, "DD-r²SCAN": 3.0, "HISS": 3.11, "r²SCAN": 2.27}, "its_width_at_0_K_eV": {"HSE06": 0.46, "DD-r²SCAN": 0.47, "HISS": 0.47, "r²SCAN": 0.44}, "absorbed_light_that_frees_the_carrier_eV": {"HSE06": 4.0, "DD-r²SCAN": 4.56, "HISS": 4.71, "r²SCAN": 3.7}, "doubts_on_the_cross_section": "In HSE06 the capture releases over three times its relaxation energy, where one vibration gives far too little, and other routes usually take over. An attractive centre often captures much faster through its hydrogen-like states.", "direct_multiphonon_cross_section_at_300_K_cm²": {"HSE06": "under 1e-24", "DD-r²SCAN": "under 1e-24", "HISS": "under 1e-24", "r²SCAN": "under 1e-24"}, "in_HSE06": {"coupling_eV_per_u½Å": 0.0039, "coupling_taken_at": "Re_Al(+1)", "Sommerfeld_factor_at_300_K": 22.0}}, "hole_capture": {"reaction": "Re_Al(+1) + h⁺ → Re_Al(+2)", "centre": "repulsive", "energy_released_eV": {"HSE06": 2.33, "DD-r²SCAN": 2.87, "HISS": 2.7, "r²SCAN": 1.92}, "Marcus's_barrier_eV": {"HSE06": 0.86, "DD-r²SCAN": 1.4, "HISS": 1.13, "r²SCAN": 0.51}, "emitted_light_eV": {"HSE06": 1.6, "DD-r²SCAN": 2.09, "HISS": 1.91, "r²SCAN": 1.21}, "its_width_at_0_K_eV": {"HSE06": 0.46, "DD-r²SCAN": 0.47, "HISS": 0.47, "r²SCAN": 0.45}, "absorbed_light_that_frees_the_carrier_eV": {"HSE06": 3.08, "DD-r²SCAN": 3.65, "HISS": 3.51, "r²SCAN": 2.64}, "doubts_on_the_cross_section": "In HSE06 the capture releases over three times its relaxation energy, where one vibration gives far too little, and other routes usually take over. The coupling is that of one of several orbitals of nearly the same energy, so the carrier's own may differ.", "direct_multiphonon_cross_section_at_300_K_cm²": {"HSE06": "under 1e-24", "DD-r²SCAN": "under 1e-24", "HISS": "under 1e-24", "r²SCAN": "under 1e-24"}, "in_HSE06": {"coupling_eV_per_u½Å": 0.0009, "coupling_taken_at": "Re_Al(+2)", "Sommerfeld_factor_at_300_K": 0.0011}}, "agreement_between_methods": {"the_level_lies": {"in the gap's lower half": "HSE06, DD-r²SCAN, HISS and r²SCAN"}, "the_lower_barrier_on_the_curves_is": {"the hole's": "HSE06, DD-r²SCAN, HISS and r²SCAN"}, "the_electron's_capture_is": {"inverted": "HSE06, DD-r²SCAN, HISS and r²SCAN"}, "the_hole's_capture_is": {"inverted": "HSE06, DD-r²SCAN, HISS and r²SCAN"}, "range_of_λ_among_the_hybrids_as_percent_of_its_mean": 8}, "atoms_in_HSE06": {"orbital_that_takes_the_carrier": "By Löwdin's projections at x = 0.5 and one k-point, which can make like atoms differ, it has 70% on Re1 (mostly d) and 6% on N3 (mostly p), and 1% on the half of the atoms that is furthest from the defect.", "bonds_and_near_distances_that_change_most_Å_from_+2_to_+1": ["N5–Re1 2.842 → 2.656", "N4–Re1 1.971 → 2.109", "N3–Re1 1.906 → 1.982", "Al1–N3 1.970 → 1.910", "Al3–N3 1.952 → 1.896", "Al2–N2 1.949 → 1.897"], "columns": "atom | place at x = 0, in Å from the defect's middle | move to x = 1, in Å | moments at x = 0 and 1, in μB | Bader charges likewise", "nearest_atoms": ["Re1 | 0.00 0.00 0.00 | -0.04 0.05 -0.14 | 1.36 0.72 | 2.02 1.70", "N1 | -1.60 0.93 -0.45 | -0.08 0.04 0.00 | 0.09 0.07 | -2.00 -2.07", "N3 | 0.00 -1.85 -0.45 | 0.02 -0.06 0.00 | 0.09 0.02 | -2.00 -2.12", "N4 | 0.00 0.00 1.97 | 0.00 0.00 0.00 | 0.11 0.03 | -2.04 -2.16", "N5 | 0.00 0.00 -2.84 | 0.00 0.00 0.05 | 0.00 0.00 | -2.44 -2.42", "Al1 | 0.00 -1.84 -2.42 | 0.00 -0.02 0.06 | 0.02 0.01 | 2.48 2.48", "Al2 | 3.19 -0.03 0.17 | -0.01 0.00 0.02 | 0.01 0.01 | 2.48 2.48", "Al3 | 1.61 -2.75 0.17 | -0.02 0.01 0.01 | 0.01 0.00 | 2.48 2.48"]}, "curves_in_HSE06": {"columns": "x | Q in u½Å | the cell's energy in eV above its own minimum, of Re_Al(+2) | of Re_Al(+1). Brackets mark a point that the curve leaves out, as one charge's electrons are changing their state there or before it, and a dash one that wasn't obtained.", "points": ["-2.10 | -4.80 | 2.630 | –", "-1.58 | -3.60 | 1.418 | –", "-1.05 | -2.39 | 0.607 | –", "-0.51 | -1.16 | 0.142 | (1.132)", "0.00 | 0.00 | 0.000 | 0.544", "0.25 | 0.57 | 0.034 | 0.311", "0.50 | 1.14 | 0.134 | 0.140", "0.75 | 1.71 | 0.301 | 0.035", "1.00 | 2.28 | 0.534 | 0.000", "1.50 | 3.42 | 1.194 | 0.144", "2.02 | 4.60 | 2.143 | 0.605", "2.54 | 5.80 | 3.372 | 1.404", "3.09 | 7.04 | 4.928 | 2.604"]}, "host_crystal": {"primitive_cell_Å": ["3.1071 0.0000 0.0000", "-1.5536 2.6908 0.0000", "0.0000 0.0000 4.9789"], "supercell_matrix": [[-4, 0, 0], [1, -2, 2], [2, 5, 0]], "nearest_image_Å": 12.4, "means_over_directions_in_r²SCAN": {"optical_permittivity": 4.24, "static_permittivity": 8.23, "mean_longitudinal_optical_phonon_meV": 113}, "masses_of_one_band_and_valley_in_HSE06": {"electron": {"density_of_states": 0.3, "harmonic_mean": 0.3}, "hole": {"density_of_states": 1.6, "harmonic_mean": 0.64}}}, "run_times": ["HSE06 relaxation and search for lower electronic states in our DFT code, 3 runs (160 atoms): 18 to 49 s each on one H100.", "HSE06 in our DFT code: both charges' relaxations, the points of both curves, and the searches for lower electronic states (160 atoms): 188 s on one H100.", "HSE06 relaxation of the perfect supercell, and band edges in the primitive cell, in our DFT code (160 atoms): 16 s on one H200.", "HSE06 electron–phonon couplings with the band edges in our DFT code (160 atoms): 116 s on one H100.", "DD-r²SCAN in our DFT code: both charges' relaxations, the points of both curves, and the searches for lower electronic states (160 atoms): 300 s on one H100.", "DD-r²SCAN relaxation of the perfect supercell, and band edges in the primitive cell, in our DFT code (160 atoms): 17 s on one H200.", "HISS in our DFT code: both charges' relaxations, the points of both curves, and the searches for lower electronic states (160 atoms): 263 s on one H100.", "HISS relaxation of the perfect supercell, and band edges in the primitive cell, in our DFT code (160 atoms): 34 s on one H200.", "r²SCAN in our DFT code: both charges' relaxations, the points of both curves, and the searches for lower electronic states (160 atoms): 1,019 s on 32 vCPUs (Intel Xeon).", "r²SCAN relaxation of the perfect supercell, and band edges in the primitive cell, in our DFT code (160 atoms): 12 s on one H200."]}